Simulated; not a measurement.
{"formula": "InAlP2", "space_group": "P-4m2", "property": "a dopant's or impurity's charge states, levels and formation energy", "of": {"defect": "Ce on In's site"}, "series": ["Guests on In's site in InAlP2 (P-4m2)", "Ce on In's site in different crystals"], "results": {"r²SCAN": {"method": {"name": "r²SCAN supercell at one k-point, searched from several starting structures in PBEsol, corrected for its size, and set against HSE06's band edges, with the energies of the states that are stable or nearly so from a larger supercell of 96 atoms", "program": "VASP 6.6.1 for the supercells and the alignment of the band edges, and our DFT code for the host's permittivities, gap in HSE06 and competing phases, with our own scripts for the search, the relaxations and the size correction", "known_error": "Levels of a 4f shell weren't checked against measurement. In r²SCAN, Eu's lay 1.1 and 2.9 eV nearer the valence band, in two crystals, than an empirical model of spectra puts them. Formation energies were checked only for 8 interstitial 3d metals in Si, and were 0.43 eV (16%) from measured ones on average, and mostly too low.", "formation_energies": "They are VASP's, all lowered by 0.01 eV, which is our DFT code's difference from it on single points at a charge of 0, each with its own elements. That is because VASP's PAW files here are lighter."}, "values": {"host_band_gap_in_HSE06_eV": 2.27, "stable_charges": [1, 0], "transition_levels": [{"charges": "+1/0", "above_valence_band_eV": 0.36, "below_conduction_band_eV": 1.91}], "formation_energy_with_fermi_level_at_valence_band_top_eV": {"+1": 1.95, "0": 2.31, "-1": 4.83, "-2": 7.78}, "formation_energy_with_fermi_level_in_mid_gap_eV": 2.31, "growth_for_these_energies": {"favours_the_defect": "most", "chemical_potentials_from_elements_at_0_K_eV": {"Ce": -3.47, "In": -0.66}, "in_equilibrium_with": ["the phases into which the crystal would decompose, in its place", "solid InP from the Materials Project", "solid CeP from the Materials Project"]}, "unpaired_electrons": {"+1": 0, "0": 1}, "further_charges_may_be_stable": true}, "bader_charges": {"method": "Bader's partition of r²SCAN's density in our DFT code, on VASP's structures and spins, in units of e. They are usually much smaller than formal charges.", "by_the_cell's_charge": {"+1": {"guest": 1.73, "atom_that_it_replaces": 0.97, "nearest_neighbours": [{"element": "P", "count": 4, "mean_charge": -1.65, "in_the_perfect_crystal": -1.59}]}, "0": {"guest": 1.66, "atom_that_it_replaces": 0.97, "nearest_neighbours": [{"element": "P", "count": 4, "mean_charge": -1.75, "in_the_perfect_crystal": -1.59}]}}}, "second_code": {"method": "Our DFT code repeated the stable states in r²SCAN as single points on VASP's structures and spins, with its own PAW files and its own energies of the elements. It then searched each for a lower electronic state, with the spin free and the atoms held. The structures, the band edges, any change in a larger supercell and any hydrogen-like estimate are taken from the first calculation, so those aren't checked.", "levels_above_valence_band": {"(+1/0)": {"VASP_eV": 0.36, "dft_eV": 0.34, "difference_as_percent_of_the_gap": -0.8}}, "formation_energy_from_the_elements_in_mid_gap": {"VASP_eV": -0.49, "dft_eV": -0.5, "difference_as_percent": -1.2}, "search_by_charge": {"+1": "It found no state more than 0.05 eV lower.", "0": "It found no state more than 0.05 eV lower."}}, "g0w0": {"method": "Our DFT code ran G₀W₀ from r²SCAN, without spin–orbit coupling, on the host's own cell, with a k-mesh of 4×4×3, and on the defect's closed shells, with the supercell's 48 sites and one k-point. A closed shell's quasiparticle gives the level with the atoms held, and our own code corrects that for the cell's size, taking its charge as a point. VASP's energy of the relaxation that follows is added where an electron leaves, and subtracted where one arrives. A level that takes several electrons at once is the mean of its steps. These levels weren't converged in the cell's size or checked against measurements, and a d or f level can depend strongly on the functional from which G₀W₀ starts.", "host's_gap_eV": 2.49, "levels": {"(+1/0)": {"r²SCAN's_level_as_percent_of_HSE06's_gap": 16, "doubt": "Our DFT code warned of this quasiparticle, or it mixes several of r²SCAN's orbitals.", "G₀W₀'s_level_above_its_valence_band_eV": 0.46, "as_percent_of_its_gap": 18, "steps": [{"from_charge": 1, "to_charge": 0, "G₀W₀'s_level_with_the_atoms_held_eV": 0.69, "r²SCAN's_relaxation_energy_eV": 0.23}]}}}}, "HSE06": {"method": {"name": "HSE06 supercell at one k-point, with the atoms relaxed from where r²SCAN left them after a search in PBEsol, and corrected for its size, with r²SCAN's changes of energy in a larger supercell of 96 atoms", "program": "Our DFT code, after the semilocal runs in VASP 6.6.1, with our own scripts for the search, the relaxations and the size correction", "known_error": "Levels of a 4f shell weren't checked against measurement. In r²SCAN, Eu's lay 1.1 and 2.9 eV nearer the valence band, in two crystals, than an empirical model of spectra puts them."}, "values": {"host_band_gap_eV": 2.27, "stable_charges": [0], "transition_levels": []}}, "DD-RSH-CAM": {"method": {"name": "DD-RSH-CAM supercell at one k-point, with the atoms relaxed from where r²SCAN left them after a search in PBEsol, and corrected for its size, with r²SCAN's changes of energy in a larger supercell of 96 atoms", "program": "Our DFT code, after the semilocal runs in VASP 6.6.1, with our own scripts for the search, the relaxations and the size correction", "known_error": "Levels of a 4f shell weren't checked against measurement. In r²SCAN, Eu's lay 1.1 and 2.9 eV nearer the valence band, in two crystals, than an empirical model of spectra puts them."}, "values": {"host_band_gap_eV": 2.38, "stable_charges": [0], "transition_levels": []}}}, "formation_energy_from_the_elements_in_mid_gap": {"about": "The guest comes from its element at 0 K, and any atom that it replaces returns to its own, so no compound limits their chemical potentials. The Fermi level is in the middle of HSE06's gap, and each method has its own lowest charge there. The elements have r²SCAN's structures and magnetic orders in each method, but for weak moments and moves worth under 0.05 eV, and any change that r²SCAN found in a larger supercell is added in each. Unless it's noted otherwise, the r²SCAN and rev-vdW-DF2 values are VASP's, shifted by our DFT code's difference from it on single points in r²SCAN. The HSE06 value comes from the same code and supercells as its levels, with no dispersion forces. The rev-vdW-DF2 value comes from single points in VASP on r²SCAN's structures and spins, at each charge within 0.5 eV of the lowest in r²SCAN. HSE06's and rev-vdW-DF2's formation energies haven't been checked against measurements. HSE06's value rests on elemental Ce, and a hybrid is poorly suited to a metal with partly filled d bands.", "r²SCAN": {"program": "VASP, shifted towards our DFT code", "charge": 0, "energy_eV": -0.5}, "HSE06": {"program": "our DFT code", "charge": 0, "energy_eV": -1.39, "by_charge_with_fermi_level_at_valence_band_top_eV": {"0": -1.39}}, "rev-vdW-DF2": {"program": "VASP, shifted towards our DFT code", "charge": 0, "energy_eV": -0.04}, "agreement": {"on_the_sign": "too near zero to tell", "spread_eV": 1.35, "spread_as_percent_of_the_mean_size": 210}}, "explaining_quantities": {"about": "These are for the first supercell, and the charges that came out stable, except those whose energy is only an estimate. Each functional relaxes from the last one's structure, and stops once it's predicted to gain under 8 meV more (16 in r²SCAN, after its first step), so distances may be a few hundredths of an Å off its own minimum, or still the last one's. One k-point can split bonds that should be equal, by as much as 6% for a soft centre in a narrow gap, and so a splitting of that size doesn't show a real distortion. A guest's move off its site may be false too. Orbitals are Kohn–Sham ones at the supercell's one k-point, which misses the band edges, and count from that functional's own valence-band top with no correction for the cell's charge, so they aren't transition levels. The nearest atoms needn't all be bonded.", "host_band_edges_on_r²SCAN's_structure_with_the_mean_potentials_aligned": {"r²SCAN": {"valence_band_top_eV": 0.0, "conduction_band_bottom_eV": 1.92}, "HSE06": {"valence_band_top_eV": -0.27, "conduction_band_bottom_eV": 2.0}}, "host_static_permittivity_in_r²SCAN_principal_values": [10.9, 10.9, 11.0], "r²SCAN": {"moments_and_shares": "within VASP's atomic spheres", "nearest_atoms_of_the_replaced_atom_Å": {"P": [2.54, 2.54, 2.54, 2.54]}, "by_charge": {"+1": {"nearest_atoms_Å": {"P": [2.66, 2.66, 2.68, 2.8]}, "guest_off_its_site_Å": 0.42, "largest_move_of_a_host_atom_Å": 0.27, "the_cell's_moment_μB": 0, "highest_filled_orbital": {"eV": -0.38, "percent_on_the_guest": 8}, "lowest_empty_orbital": {"eV": 0.27, "percent_on_the_guest": 98}}, "0": {"nearest_atoms_Å": {"P": [2.74, 2.74, 2.75, 2.76]}, "guest_off_its_site_Å": 0.08, "largest_move_of_a_host_atom_Å": 0.26, "the_cell's_moment_μB": 1, "moment_on_the_guest_μB": 0.94, "highest_filled_orbital": {"eV": 0.78, "percent_on_the_guest": 97}, "lowest_empty_orbital": {"eV": 1.72, "percent_on_the_guest": 100}}}}, "HSE06": {"moments_and_shares": "Hirshfeld's and Voronoi's, in our DFT code", "nearest_atoms_of_the_replaced_atom_Å": {"P": [2.54, 2.54, 2.54, 2.54]}, "by_charge": {"0": {"nearest_atoms_Å": {"P": [2.75, 2.75, 2.77, 2.77]}, "guest_off_its_site_Å": 0.07, "largest_move_of_a_host_atom_Å": 0.26, "the_cell's_moment_μB": 1, "moment_on_the_guest_μB": 1.01, "highest_filled_orbital": {"eV": -0.37, "percent_on_the_guest": 18}, "lowest_empty_orbital": {"eV": 2.46, "percent_on_the_guest": 6}}}}, "DD-RSH-CAM": {"moments_and_shares": "Hirshfeld's and Voronoi's, in our DFT code", "nearest_atoms_of_the_replaced_atom_Å": {"P": [2.54, 2.54, 2.54, 2.54]}, "by_charge": {"0": {"nearest_atoms_Å": {"P": [2.75, 2.75, 2.76, 2.77]}, "guest_off_its_site_Å": 0.07, "largest_move_of_a_host_atom_Å": 0.26, "the_cell's_moment_μB": 1, "moment_on_the_guest_μB": 1.01, "highest_filled_orbital": {"eV": -0.37, "percent_on_the_guest": 5}, "lowest_empty_orbital": {"eV": 2.58, "percent_on_the_guest": 6}}}}}, "structure": {"host": {"relaxed_in": "r²SCAN", "relaxed_by": "our DFT code", "cell": {"a": 4.016, "c": 5.694}, "sites": [["In", "1a", 0, 0, 0], ["Al", "1c", 0.5, 0.5, 0.5], ["P", "2g", 0, 0.5, 0.2724]], "starting_structure": "a calculated one, made by putting other elements into a structure from the Materials Project or the Crystallography Open Database and relaxing it with the learned potential PET-OMat"}, "defect_in_r²SCAN": {"supercell_vectors_Å": [[-4.016, -8.033, -5.694], [4.016, -8.033, 5.694], [-8.033, 4.016, 5.694]], "the_16_nearest_atoms_from_the_guest_by_charge_Å": {"+1": [["P", -0.36, -2.2, 1.46], ["P", -0.35, 2.2, 1.46], ["P", 1.76, -0.01, -2.01], ["P", -2.16, -0.02, -1.78], ["In", 3.69, 0.01, -0.29], ["Al", 1.71, 2.07, 2.66], ["Al", 1.71, -2.08, 2.65], ["In", -0.29, 4.05, -0.27], ["In", -0.31, -4.07, -0.24], ["Al", -2.4, 2.03, 2.64], ["Al", -2.41, -2.06, 2.65], ["Al", 1.72, 2.04, -3.2], ["Al", 1.7, -2.07, -3.2], ["P", 1.68, -0.01, 3.84], ["In", -4.24, -0.03, -0.3], ["Al", -2.29, 1.97, -3.1]], "0": [["P", 0.01, -2.18, 1.66], ["P", 0.01, 2.18, 1.66], ["P", -2.1, -0.01, -1.78], ["P", 2.11, 0.0, -1.77], ["In", 4.0, 0.02, -0.05], ["In", 0.02, 4.0, -0.08], ["In", 0.02, -4.01, -0.07], ["In", -4.01, -0.02, -0.12], ["Al", -2.03, 2.05, 2.83], ["Al", -2.03, -2.05, 2.83], ["Al", 2.04, -2.06, 2.84], ["Al", 2.04, 2.05, 2.84], ["Al", -2.03, 2.01, -2.98], ["Al", 2.04, 2.02, -2.98], ["Al", -2.03, -2.04, -2.97], ["Al", 2.04, -2.03, -2.98]]}}}, "notes": {"on all the methods": ["Charges from +1 to −3 were calculated, in a supercell of 48 atoms whose images lie 10.6 Å apart. There, at one mean-value k-point, away from Γ, VASP relaxed 51 defect structures with PBEsol, and then, with r²SCAN, the best at each charge that the defect held. A relaxation stops, often at its first step in the second functional, once it is predicted to gain under 4 meV more in the first or 8 meV in the second (16 after its first step), and that gain is counted. One that runs out of steps may have up to 50 meV left. The size correction (after Kumagai and Oba) uses a static permittivity of 10.9 to 11.0 by axis. Of the structures in PBEsol, 20 began from random distortions, at charges of +1, 0 and −1. Where PBEsol left other forms near the best there, the lowest few were relaxed in r²SCAN too. Last, six in PBEsol began from the best structure of a nearby charge. That stage found no clearly lower state that is counted. Since the first supercell's size can decide between close structures, two more of them, at a charge of +1, were relaxed in r²SCAN in a larger one too. No clearly lower state came of that.", "Only the nearest neighbours are listed, so longer bonds may be left out.", "Every value leaves out spin–orbit coupling, which in r²SCAN narrows the host's gap by 0.05 eV (3%).", "The host was relaxed with its symmetry kept. On a coarser k-mesh that both codes took, VASP's gap with the supercell's PAW files differs from our DFT code's in HSE06 by +0.003 eV (+0.1%), and in DD-RSH-CAM by +0.011 eV (+0.5%).", "DD-RSH-CAM's share of exact exchange comes from the electronic permittivity in r²SCAN, and wasn't made self-consistent. Fitted to the screening in the random-phase approximation on r²SCAN's bands, its inverse range is 1.22 Å⁻¹.", "The search can still miss a lower structure. In 91 settled defects of a random sample, twelve further random starting structures at each charge that they held lowered the least energy at some Fermi level by over 0.1 eV in 11, in r²SCAN's first supercell. The median of those falls was 0.4 eV (17% of the gap), and the largest 1.9 eV. Counting unstable charges too, 27 of 424 states fell by over 0.1 eV. This record's values include no such further random structures.", "To scale any error here, 0.1 eV is 4.4% of this crystal's gap in HSE06. The tests and other runs of ours that the methods' notes cite mostly used earlier builds of the programs."], "on r²SCAN": ["At a charge of −2, HSE06's search found another spin lower, by up to 0.26 eV. That may not have been run or counted in r²SCAN, so its energy there may be too high, and a level wrong or missing.", "Aligned by the mean electrostatic potential, HSE06's valence-band top lies 0.27 eV below r²SCAN's, and its conduction-band bottom 0.08 eV above r²SCAN's, whose gap is 1.92 eV with the supercell's settings. Unless it is said below, a deep level stays put while those edges move, so its depth changes by that edge's shift.", "With r²SCAN, VASP also relaxed the states that are stable or nearly so in a larger supercell, of 96 atoms whose images lie 13.9 Å apart, and corrected them likewise. That changed their energies by +0.09 eV at +1, +0.09 eV at 0 and +0.13 eV at −1. The results include those changes, while the structures and the relaxation that follows a capture are the first cell's. Any other charge takes the change of the nearest one that was repeated. Counting from the valence-band top, the first cell alone gave (+1/0) at 0.36 eV.", "Where one more hole or electron leaves the structure and the other spins much as they were, the number of such carriers that are taken to move with their band edge grows by at most one, and beyond the stable charges it doesn't fall. ", "No negative state was found to be stable in the gap (though the crossing (0/−1) lies only 0.25 eV inside the conduction band).", "At a charge of +1, it has 4 P at 2.66 to 2.80 Å, where In had 4 P at 2.54 Å, and lies 0.4 Å off the site. At a charge of 0, with one unpaired electron and 96% of the atoms' spin on one Ce, it has 4 P at 2.75 Å, where In had 4 P at 2.54 Å.", "These energies put the crystal 14 meV per atom above its competing phases of other formulas, which is within the functional's error, so it is taken as level with them, which narrows the chemical potentials' range or fixes them.", "Of that relaxation, 0.05 eV is the correction for the cell's size, mostly for the ions' polarisation beyond it. The motion and its forces are only those within the cell. By the forces that set off that motion, the phonons' mean energy is 28 meV. That makes the band 0.19 eV wide at half its height in the cold, and 0.27 eV at 300 K. The two states' parabolas cross 3.0 eV up, which is the classical barrier to capture without light. Any error in HSE06's gap passes into these energies. Stiff modes rule the phonons' mean energy, and far softer ones the atoms' motion, so that Huang–Rhys factor can't be trusted. This isn't the light of a transition within Ce's own d or f shells, which wasn't calculated. In our tests of an earlier version of this method in GaN, emission peaks were 0.15 to 0.9 eV too low, or 4 to 26% of its gap.", "Where Ce has a partly filled d or f shell, its levels are less sure, since r²SCAN misplaces such a shell. Spin–orbit coupling is left out, though it is strong in the f shell of Ce.", "With the Fermi level at the valence-band top, the formation energy is 10.78 eV at a charge of −3. By these runs that charge is never stable, and in a larger cell the defect may not keep it.", "At a charge of −1 and −2, where it isn't stable, the last carriers may be the band's own, which only so small a cell holds near the defect.", "The chemical potentials rest on energies at 0 K in r²SCAN, by our DFT code, of the elements, the host and any competing phases, each relaxed within its symmetry and searched for lower magnetic states in small cells. Those phases were picked from lists of known and predicted crystals by earlier calculations and learned potentials' estimates, so one may have been missed. Unmeasured cells that seem to be only the host with a little of the guest weren't counted.", "The formation energy depends only on the difference between the two chemical potentials, and other pairs may give the same."], "on HSE06": ["Our DFT code then relaxed the perfect cell and five of the defect's structures in HSE06, on the same lattice. The perfect cell's atoms hardly moved. The valence-band top and the gap of 2.27 eV are HSE06's by our DFT code for the crystal's own cell, whose atoms were relaxed likewise, but on a k-mesh and with its symmetry kept. That hardly changed the gap.", "At each structure's end our DFT code searched for a lower electronic state, with the net spin free. The atoms were held in that search, so it can miss a state that is lower only once they have moved. At a charge of −2 the state that counts is that search's, with one unpaired electron, and lies 0.26 eV below the state with three unpaired electrons from which the search began, which is part of its gain on relaxing.", "With r²SCAN, VASP also relaxed the states that are stable or nearly so in a larger supercell, of 96 atoms whose images lie 13.9 Å apart, and corrected them likewise. That changed their energies by +0.09 eV at +1, +0.09 eV at 0 and +0.13 eV at −1. HSE06 wasn't run in that cell, and its energies at those charges are given the same changes. Any other charge takes the change of the nearest one that was repeated.", "The defect is neutral at every Fermi level, with no level found in the gap. No positive state was found to be stable in the gap (though the crossing (+1/0) lies only 0.25 eV inside the valence band). No negative state was found to be stable in the gap (though the crossing (0/−1) lies only 0.22 eV inside the conduction band).", "Counting from the valence-band top, the study from r²SCAN's energies, in the same gap, has (+1/0) at 0.36 eV.", "At a charge of 0, with one unpaired electron and 99% of the atoms' spin on one Ce, it has 4 P at 2.76 Å, where In had 4 P at 2.54 Å.", "The defect's own relaxation in HSE06 gained 0.09 eV at +1, 0.01 eV at 0, 0.01 eV at −1, 0.28 eV at −2 and 0.01 eV at −3.", "Where Ce has a partly filled d or f shell, its levels are less sure, since its starting structures and spins come from semilocal functionals, and a hybrid too can misplace such a shell. Spin–orbit coupling is left out, though it is strong in the f shell of Ce."], "on DD-RSH-CAM": ["Our DFT code then relaxed the perfect cell and five of the defect's structures in DD-RSH-CAM, on the same lattice. The perfect cell's atoms moved by up to 0.01 Å, which gained 0.00 eV, and the defect's structures were given the same moves beforehand. The valence-band top and the gap of 2.38 eV are DD-RSH-CAM's by our DFT code for the crystal's own cell, whose atoms were relaxed likewise, but on a k-mesh and with its symmetry kept. That hardly changed the gap. DD-RSH-CAM's share of exact exchange falls from 100% at short range to 12% at long range, which is the inverse of the crystal's electronic permittivity, and is half way between at 0.4 Å.", "At each structure's end our DFT code searched for a lower electronic state, with the net spin free. The atoms were held in that search, so it can miss a state that is lower only once they have moved. At a charge of −2 the state that counts is that search's, with one unpaired electron, and lies 0.29 eV below the state with three unpaired electrons from which the search began, which is part of its gain on relaxing.", "With r²SCAN, VASP also relaxed the states that are stable or nearly so in a larger supercell, of 96 atoms whose images lie 13.9 Å apart, and corrected them likewise. That changed their energies by +0.09 eV at +1, +0.09 eV at 0 and +0.13 eV at −1. DD-RSH-CAM wasn't run in that cell, and its energies at those charges are given the same changes. Any other charge takes the change of the nearest one that was repeated.", "The defect is neutral at every Fermi level, with no level found in the gap. No positive state was found to be stable in the gap (though the crossing (+1/0) lies only 0.25 eV inside the valence band). No negative state was found to be stable in the gap (though the crossing (0/−1) lies only 0.13 eV inside the conduction band).", "Counting from the valence-band top, the study from r²SCAN's energies, in HSE06's gap of 2.3 eV, has (+1/0) at 0.36 eV.", "At a charge of 0, with one unpaired electron and 99% of the atoms' spin on one Ce, it has 4 P at 2.76 Å, where In had 4 P at 2.54 Å.", "The defect's own relaxation in DD-RSH-CAM gained 0.18 eV at +1, 0.00 eV at 0, 0.01 eV at −1, 0.31 eV at −2 and 0.02 eV at −3.", "Where Ce has a partly filled d or f shell, its levels are less sure, since its starting structures and spins come from semilocal functionals, and a hybrid too can misplace such a shell. Spin–orbit coupling is left out, though it is strong in the f shell of Ce."]}, "run_times": ["HSE06 single point, with a search for lower states, in our DFT code (48 atoms): 66 s on 8 vCPUs (AMD EPYC).", "HSE06 relaxation, with a search for lower states, in our DFT code, 6 runs (48 atoms): 31 to 2,570 s each on 8 vCPUs (AMD EPYC, Intel Xeon).", "HSE06 band edges of the host in our DFT code (4 atoms): 3 s on 16 vCPUs (AMD EPYC).", "HSE06 relaxation of the host's own cell in our DFT code (4 atoms): 10 s on 8 vCPUs (Intel Xeon).", "HSE06 band edges of the host in our DFT code (4 atoms): 5 s on 8 vCPUs (AMD EPYC).", "DD-RSH-CAM single point, with a search for lower states, in our DFT code (48 atoms): 85 s on 8 vCPUs (AMD EPYC).", "DD-RSH-CAM relaxation, with a search for lower states, in our DFT code, 6 runs (48 atoms): 56 to 6,842 s each on 8 vCPUs (AMD EPYC, Intel Xeon).", "DD-RSH-CAM band edges of the host in our DFT code (4 atoms): 5 s on 16 vCPUs (AMD EPYC).", "DD-RSH-CAM relaxation of the host's own cell in our DFT code (4 atoms): 28 s on 8 vCPUs (Intel Xeon).", "DD-RSH-CAM band edges of the host in our DFT code (4 atoms): 12 s on 8 vCPUs (Intel Xeon).", "HSE06 single point of a reference in our DFT code, 2 runs (1 atoms): 15 s each on 8 vCPUs (AMD EPYC).", "r²SCAN single point, with a search for lower states, in our DFT code, 3 runs (48 atoms): 43 to 81 s each on 8 vCPUs (AMD EPYC, Intel Xeon).", "r²SCAN single point of a reference in our DFT code, 2 runs (1 atoms): 4 to 9 s each on 8 vCPUs (AMD EPYC, Intel Xeon).", "G₀W₀ of the host in our DFT code (4 atoms): 7 s on 16 vCPUs (AMD EPYC).", "G₀W₀ of a doped supercell in our DFT code (48 atoms): 44 s on 16 vCPUs (AMD EPYC)."]}